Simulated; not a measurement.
{"material": "AlN with Ge on 12.5% of the cation sites and compensating vacancies on 4.17% of the cation sites, stress-free", "wanted": "its permittivity, stiffness and piezoelectric constants", "series": ["AlN with 6 X on cation sites and 2 cation vacancies, in a cell of 48 formula units, stress-free: the element X changes", "AlN with 3n Ge on cation sites and n cation vacancies, in a cell of 48 formula units, stress-free: the number n changes", "Wurtzites with 6 Ge on cation sites and 2 cation vacancies, in a cell of 48 formula units, stress-free: the host changes"], "method": "Plane-wave PAW DFT in our DFT code, at 0 K, in a neutral periodic cell of 48 formula units, Al40Ge6N48, with a smooth cutoff centred at 570 eV (510 in HSE06). Structures were searched with the learned potential PET-MAD, and relaxed on the forces of r²SCAN+rVV10. The cations are in one fixed quasi-random arrangement. Vacancies and guest anions are on the lowest sites that a search of the stress-free phase found. The cell's a and c are relaxed, and it keeps its hexagonal shape. Values in r²SCAN, PBEsol, LDA and HSE06 are each relaxed again in that functional, on its own lattice. Gaps are between the last filled and the first empty level on four k-points that include Γ, after a search for lower electronic states. Optical permittivities and Born charges are by perturbation theory, on k-points that our DFT code refines. The ions' harmonic response, the stiffness and the Berry phases are by finite differences on the k-point (¼, ¼, ¼), and in HSE06 on those four points.", "definitions": "Permittivities are relative and at fixed strain, stiffnesses are at fixed field, and piezoelectric constants are the proper ones. All are those of one domain, with no part from moving walls, hopping defects or a change of phase. Axis 3 is c, from a cation to the anion that it bonds along c, and the tensors are averaged about it. d33f = e33/C33 and e31f = e31 − e33·C13/C33 are a clamped film's, kt² = e33²/(e33² + ε₀·ε33·C33), and the sound speed is the longitudinal one at open circuit. The effective polar frequency is that at which one vibration with all the Born charges' strength would give the ions' part of the permittivity. The shifts are means along axis 3, for a field or a strain along it, and linearity is tested only there. Coordinations are Hoppe's effective ones.", "known_errors": ["Mean errors of r²SCAN+rVV10 against measurements at room temperature, with marks that were set beforehand: undoped wurtzites' stiffness, 5% on 15 values (mark 10%); undoped wurtzites' piezoelectric constants, 17% on 6 values (mark 20%); undoped wurtzites' static permittivity, 8% on 5 values (mark 15%); AlScN's stiffness, 5% on 14 values (mark 10%) and 8% on 6 changes with doping (mark 50%); AlScN's piezoelectric constants e, 10% on 11 values (mark 20%) and 22% on 2 changes with doping (mark 50%); AlScN's piezoelectric constants d, 13% on 7 values (mark 30%); d33 in wurtzite alloys other than AlScN, 57% on 4 values (mark 30%), which misses; their gain in d33, 37% on 6 changes with doping (mark 50%); AlN alloys' coupling, 36% on 7 values (mark 30%) and 65% on 2 changes with doping (mark 50%), which misses; AlN alloys' sound speed, 6% on 5 values (mark 7%) and 20% on 3 changes with doping (mark 50%); AlN alloys' static permittivity, 19% on 8 values (mark 20%); wurtzites' optical permittivity, 12% on 11 values (mark 10%) and 37% on 5 changes with doping (mark 50%), which misses.", "For AlN and its alloys alone, the sizes were off by these amounts: static permittivity −35 to +15% (9 values); constants e −13 to +24% (14 values); constants d −22 to +28% (9 values); coupling −4 to +94% (7 values); stiffness −16 to +14% (19 values); optical permittivity −6 to −3% (3 values).", "Most alloys' measured values are films' or resonators', and laboratories differ by up to about half, so that error may not all be the method's. Strained films, GaN's piezoelectric constants and hosts other than AlN, GaN and ZnO weren't checked against measurements.", "Against denser k-meshes, in three alloys, the semilocal permittivities, stiffnesses and e33 moved by 0.2% at most, and the shears' e by under 2%.", "In 8 polar cells VASP, along our DFT code's patterns of shifts, differed on average by 12.6% in the ions' part of ε33, 1.2% in e33 and 0.3% in C33.", "In 12 nitride alloys, the standard deviation between two or three quasi-random arrangements was 0 to 8% in e33, 1 to 12% in d33f and 0 to 5% in ε33."], "phases": {"wurtzite": {"static_permittivity_33": {"r²SCAN+rVV10": 9.67, "r²SCAN": 9.68, "PBEsol": 10.42, "LDA": 10.16, "HSE06": 9.65}, "static_permittivity_11": {"r²SCAN+rVV10": 8.13, "r²SCAN": 8.15, "PBEsol": 8.68, "LDA": 8.47, "HSE06": 8.06}, "optical_permittivity_33": {"r²SCAN+rVV10": 4.52, "r²SCAN": 4.51, "PBEsol": 4.93, "LDA": 4.83, "HSE06": 4.41}, "optical_permittivity_11": {"r²SCAN+rVV10": 4.35, "r²SCAN": 4.33, "PBEsol": 4.72, "LDA": 4.62, "HSE06": 4.25}, "e33_C_per_m2": {"r²SCAN+rVV10": 1.46, "r²SCAN": 1.41, "PBEsol": 1.54, "LDA": 1.61, "HSE06": 1.48}, "e31_C_per_m2": {"r²SCAN+rVV10": -0.55, "r²SCAN": -0.52, "PBEsol": -0.58, "LDA": -0.61, "HSE06": -0.55}, "e15_C_per_m2": {"r²SCAN+rVV10": -0.32, "r²SCAN": -0.31, "PBEsol": -0.35, "LDA": -0.37, "HSE06": -0.33}, "d33_pm_per_V": {"r²SCAN+rVV10": 5.3, "r²SCAN": 5.0, "PBEsol": 6.2, "LDA": 6.2, "HSE06": 5.4}, "d31_pm_per_V": {"r²SCAN+rVV10": -2.1, "r²SCAN": -2.0, "PBEsol": -2.5, "LDA": -2.5, "HSE06": -2.2}, "d15_pm_per_V": {"r²SCAN+rVV10": -2.9, "r²SCAN": -2.8, "PBEsol": -3.5, "LDA": -3.5, "HSE06": -2.9}, "d33f_pm_per_V": {"r²SCAN+rVV10": 4.1, "r²SCAN": 3.96, "PBEsol": 4.73, "LDA": 4.72, "HSE06": 4.21}, "e31f_C_per_m2": {"r²SCAN+rVV10": -0.95, "r²SCAN": -0.9, "PBEsol": -1.04, "LDA": -1.09, "HSE06": -0.97}, "thickness_coupling_kt2_percent": {"r²SCAN+rVV10": 6.5, "r²SCAN": 6.1, "PBEsol": 7.3, "LDA": 7.8, "HSE06": 6.8}, "C33_GPa": {"r²SCAN+rVV10": 356, "r²SCAN": 355, "PBEsol": 325, "LDA": 341, "HSE06": 352}, "C11_GPa": {"r²SCAN+rVV10": 374, "r²SCAN": 372, "PBEsol": 345, "LDA": 361, "HSE06": 374}, "C12_GPa": {"r²SCAN+rVV10": 128, "r²SCAN": 125, "PBEsol": 122, "LDA": 130, "HSE06": 128}, "C13_GPa": {"r²SCAN+rVV10": 98, "r²SCAN": 95, "PBEsol": 96, "LDA": 102, "HSE06": 99}, "C44_GPa": {"r²SCAN+rVV10": 111, "r²SCAN": 112, "PBEsol": 101, "LDA": 105, "HSE06": 112}, "sound_speed_along_c_km_per_s": {"r²SCAN+rVV10": 10.25, "r²SCAN": 10.24, "PBEsol": 9.89, "LDA": 10.03, "HSE06": 10.22}, "gap_eV": {"r²SCAN+rVV10": 2.79, "r²SCAN": 2.79, "PBEsol": 2.19, "LDA": 2.42, "HSE06": 3.66}, "lattice_constants_A": {"r²SCAN+rVV10": [3.112, 4.988], "r²SCAN": [3.116, 4.996], "PBEsol": [3.122, 4.999], "LDA": [3.097, 4.959], "HSE06": [3.114, 4.984]}, "what_explains_them_in_r²SCAN+rVV10": {"c_over_a": 1.603, "mean_u": 0.382, "least_and_most_buckling_of_a_column_A": [0.4, 0.65], "volume_per_cation_site_A3": 20.91, "density_g_per_cm3": 3.618, "by_element": {"Al": {"coordination": 4.0, "bond_A": 1.886, "bader_charge_e": 2.5, "born_charge_11_33_e": [2.56, 2.71], "shift_against_N_pm_per_MV_per_cm": 0.23, "shift_against_N_pm_per_percent_of_strain": 0.95}, "Ge": {"coordination": 3.8, "bond_A": 1.858, "bader_charge_e": 2.08, "born_charge_11_33_e": [3.04, 3.19], "shift_against_N_pm_per_MV_per_cm": 0.23, "shift_against_N_pm_per_percent_of_strain": 0.8}, "N": {"coordination": 3.8, "bond_A": 1.883, "bader_charge_e": -2.34, "born_charge_11_33_e": [-2.51, -2.66]}}, "vacancies'_and_guest_anions'_sites": [{"what": "cation vacancy", "bonded_sites": ["N", "N", "N", "N"], "nearest_dopant_A": 3.1, "nearest_vacancy_A": 5.4}, {"what": "cation vacancy", "bonded_sites": ["N", "N", "N", "N"], "nearest_dopant_A": 3.1, "nearest_vacancy_A": 5.4}], "effective_polar_frequency_11_33_per_cm": [647, 587], "ions'_part_of_the_permittivity_33": {"linear": 5.14, "between fields of ±1 MV/cm": 5.14}, "with_the_ions_clamped": {"e33_C_per_m2": -0.45, "C33_GPa": 471}, "ions'_part_of_e33_C_per_m2": {"linear": 1.91, "between strains of ±0.5%": 1.91}}}}, "changes": {"from": "AlN, stress-free", "the wurtzite phase's static permittivity along c": {"r²SCAN+rVV10": 0.52, "r²SCAN": 0.51, "PBEsol": 0.63, "LDA": 0.63, "HSE06": 0.5, "methods_agree_on_the_sign": "yes"}, "the wurtzite phase's e33, in C/m²": {"r²SCAN+rVV10": -0.05, "r²SCAN": -0.05, "PBEsol": -0.05, "LDA": -0.03, "HSE06": -0.05, "methods_agree_on_the_sign": "yes"}, "the wurtzite phase's d33 with its plane clamped, in pm/V": {"r²SCAN+rVV10": 0.18, "r²SCAN": 0.15, "PBEsol": 0.25, "LDA": 0.29, "HSE06": 0.19, "methods_agree_on_the_sign": "yes"}, "the wurtzite phase's thickness coupling kt², in %": {"r²SCAN+rVV10": -0.3, "r²SCAN": -0.3, "PBEsol": -0.3, "LDA": -0.1, "HSE06": -0.3, "methods_agree_on_the_sign": "too close to tell"}, "the wurtzite phase's C33, in GPa": {"r²SCAN+rVV10": -28, "r²SCAN": -29, "PBEsol": -29, "LDA": -30, "HSE06": -29, "methods_agree_on_the_sign": "yes"}}, "r²SCAN+rVV10_structure_of_the_wurtzite_phase": {"cell_A": [[9.335, 0.0, 0.0], [0.0, 10.779, 0.0], [0.0, 0.0, 9.976]], "fractional_positions": {"Al": "0.0000 0.0004 0.0001; 0.1659 0.2498 0.0013; 0.0012 0.1647 0.2538; 0.1670 0.4164 0.2512; 0.0030 0.9984 0.5001; 0.1647 0.2504 0.4998; 0.9997 0.1656 0.7497; 0.1608 0.4152 0.7501; 0.9988 0.5001 0.9973; 0.1636 0.7508 0.9938; 0.0025 0.6684 0.2560; 0.1666 0.9149 0.2518; 0.9951 0.5056 0.4985; 0.9999 0.6665 0.7458; 0.1647 0.9149 0.7497; 0.3324 0.9999 0.0014; 0.5001 0.2473 0.0018; 0.3341 0.1663 0.2507; 0.4982 0.4169 0.2548; 0.5028 0.2509 0.4990; 0.3309 0.1678 0.7520; 0.3311 0.4985 0.0022; 0.5024 0.7506 0.9992; 0.3287 0.6667 0.2531; 0.4997 0.9173 0.2497; 0.4963 0.7476 0.4972; 0.5008 0.9177 0.7509; 0.6674 0.9993 0.0004; 0.8339 0.2500 0.9984; 0.6656 0.1661 0.2517; 0.6686 0.9988 0.4995; 0.8335 0.2492 0.5002; 0.6693 0.1653 0.7509; 0.8325 0.4161 0.7474; 0.6698 0.5019 0.9908; 0.8334 0.7504 0.9969; 0.8341 0.9173 0.2524; 0.8383 0.7493 0.4979; 0.6687 0.6656 0.7472; 0.8341 0.9160 0.7489", "Ge": "0.3274 0.9983 0.4985; 0.5062 0.4171 0.7499; 0.3380 0.5013 0.4914; 0.3303 0.6712 0.7491; 0.8363 0.4170 0.2585; 0.6682 0.6702 0.2593", "N": "0.9987 0.9999 0.1894; 0.1669 0.2497 0.1924; 0.0004 0.1658 0.4429; 0.1675 0.4184 0.4429; 0.0005 0.9997 0.6916; 0.1672 0.2503 0.6907; 0.0003 0.1671 0.9406; 0.1670 0.4164 0.9393; 0.9996 0.4986 0.1873; 0.1668 0.7499 0.1848; 0.9848 0.6599 0.4338; 0.1679 0.9313 0.4347; 0.9991 0.4990 0.6907; 0.1679 0.7492 0.7128; 0.9970 0.6651 0.9397; 0.1671 0.9197 0.9411; 0.3350 0.0002 0.1900; 0.5012 0.2504 0.1901; 0.3350 0.1657 0.4435; 0.4838 0.4058 0.4362; 0.3336 0.0012 0.6900; 0.4997 0.2512 0.6927; 0.3331 0.1667 0.9409; 0.4972 0.4147 0.9413; 0.3323 0.4999 0.1885; 0.5002 0.7492 0.1885; 0.3465 0.6578 0.4351; 0.4952 0.9195 0.4419; 0.3347 0.5001 0.6903; 0.4978 0.7499 0.6908; 0.3370 0.6641 0.9397; 0.4991 0.9170 0.9400; 0.6666 0.9998 0.1912; 0.8325 0.2509 0.1897; 0.6660 0.1650 0.4414; 0.8502 0.4051 0.4356; 0.6654 0.9997 0.6905; 0.8330 0.2486 0.6914; 0.6665 0.1661 0.9408; 0.8350 0.4145 0.9410; 0.6686 0.5018 0.1891; 0.8319 0.7504 0.1869; 0.6659 0.6922 0.4356; 0.8357 0.9203 0.4412; 0.6657 0.4995 0.7127; 0.8325 0.7507 0.6907; 0.6662 0.6695 0.9400; 0.8333 0.9176 0.9396"}}, "run_times": ["one phase's search with PET-MAD, and its r²SCAN+rVV10 relaxations in our DFT code, 2 runs (94 atoms): 583 to 1,421 s each on 8 vCPUs (AMD EPYC).", "r²SCAN+rVV10 relaxations and responses to fields and strains, for 1 phase, in our DFT code (94 atoms): 685 s on 16 vCPUs (AMD EPYC).", "the phases relaxed again in r²SCAN, in our DFT code, with steps from PET-MAD (94 atoms): 55 s on 8 vCPUs (AMD EPYC).", "r²SCAN relaxations and responses to fields and strains, for 1 phase, in our DFT code (94 atoms): 607 s on 16 vCPUs (AMD EPYC).", "the phases relaxed again in PBEsol, in our DFT code, with steps from PET-MAD (94 atoms): 45 s on 8 vCPUs (AMD EPYC).", "PBEsol relaxations and responses to fields and strains, for 1 phase, in our DFT code (94 atoms): 434 s on 16 vCPUs (AMD EPYC).", "the phases relaxed again in LDA, in our DFT code, with steps from PET-MAD (94 atoms): 42 s on 8 vCPUs (AMD EPYC).", "LDA relaxations and responses to fields and strains, for 1 phase, in our DFT code (94 atoms): 509 s on 16 vCPUs (AMD EPYC).", "HSE06 relaxations and responses to fields and strains, for 1 phase, in our DFT code (94 atoms): 122 s on one H200."]}